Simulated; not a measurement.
{"formula": "MgO", "space_group": "Fm-3m", "property": "the band gap in LAK, TASK, mTASK or HLE17, semilocal stand-ins for a hybrid", "method": {"name": "a meta-GGA made for gaps, starting from the crystal as relaxed in r²SCAN", "program": "VASP 6.6.1", "settings": {"functional": "TASK"}, "run_in": "TASK", "in_general": "Each meta-GGA is self-consistent on the ground state's structure and magnetic order, without spin–orbit coupling. In our tests against measured gaps, mean errors for s–p semiconductors and wide-gap insulators were: TASK +0.1 and −0.5 eV, mTASK +0.4 and +0.5, LAK −0.2 and −2.4, HLE17 −0.3 and −1.7, and r²SCAN −0.6 and −2.5. All were low for oxides with empty d shells, and TASK averaged −0.7 in oxides and fluorides. VASP gives the levels, and our own scripts find the band edges. Any check in GPAW calls Libxc through a wrapper of our own for LAK and HLE17, and makes some of its PAW files afresh."}, "values": {"band_gap_in_TASK_in_eV": 7.36, "excess_of_the_least_direct_gap_over_the_band_gap_in_TASK_in_eV": 0}, "structure": {"cell": {"a": 4.204}, "sites": [["Mg", "4a", 0, 0, 0], ["O", "4b", 0.5, 0.5, 0.5]], "relaxed_in": "r²SCAN", "starting_structure": "a measured one from the Crystallography Open Database"}, "notes_on_the_results": {"notes": ["Band gap in TASK, by VASP, on the structure that r²SCAN gave: 7.36 eV, direct, at Γ.", "Band gap in r²SCAN itself, by our DFT code in the ground state: 5.68 eV, direct, at Γ."]}, "run_times": {"this_calculation": ["VASP, TASK ground state and band-edge search (2 atoms, 8×8×8 k-mesh): 21 s on 16 vCPUs (AMD EPYC)."]}}